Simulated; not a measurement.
{"formula": "Cs6Ho21S34Cl", "space_group": "C2/m", "property": "relaxed structure and formation energy", "method": {"name": "r²SCAN+rVV10", "program": "our DFT code"}, "notes": ["A learned potential took the relaxation's first steps, and DFT finished it. No distortion of lower symmetry was looked for, except any that an order of spins or orbitals brings, so the crystal may be unstable against one.", "The hull is built from a list of measured and predicted phases of these elements, in the same method. Most of those were relaxed by a learned potential and then loosely by DFT, which in a few left the potential's cell as it was.", "A label such as Cs1 counts that element's sites, in the structure's order.", "Our list of phases has no other structure of this formula, so none was compared.", "Ho is calculated as trivalent, with its 4f electrons held in the core, so their moment and levels are left out. Its PAW file is pslibrary's, regenerated with an added f projector that was set by agreement with VASP.", "Holding 4f in the core leaves false steps in formation energy from one lanthanide to the next. The energy above the hull mostly cancels these steps. A frozen 4f shell overstates the lanthanides' contraction. In our r²SCAN tests against measured cells, insulators' volumes were typically 2% too large with Pr or Nd and 1 to 2% too small with Dy to Tm, against 0.5% too large with Y, La or Lu.", "The gap in r²SCAN+rVV10 is usually too narrow, but the 4f levels that are left out, above all Pr's and Tb's, can really lie inside a wide gap, and make the real one narrower still."], "structure": {"cell": {"a": 17.046, "b": 19.401, "c": 12.917, "beta": 128.68}, "sites": [["Cs", "4i", 0.269, 0, 0.4162], ["Cs", "8j", 0.0719, 0.3773, 0.7294], ["Ho", "2a", 0, 0, 0], ["Ho", "4g", 0, 0.1987, 0], ["Ho", "4g", 0, 0.4004, 0], ["Ho", "4h", 0, 0.1002, 0.5], ["Ho", "4i", 0.2569, 0, 0.7429], ["Ho", "8j", 0.1279, 0.2006, 0.3766], ["Ho", "8j", 0.1368, 0.1019, 0.8933], ["Ho", "8j", 0.2456, 0.2088, 0.7511], ["S", "4i", 0.0736, 0, 0.6922], ["S", "4i", 0.1842, 0, 0.061], ["S", "4i", 0.4417, 0, 0.8194], ["S", "8j", 0.0512, 0.1004, 0.1817], ["S", "8j", 0.0607, 0.1938, 0.6889], ["S", "8j", 0.0699, 0.2972, 0.1862], ["S", "8j", 0.183, 0.1041, 0.5632], ["S", "8j", 0.1841, 0.8015, 0.0631], ["S", "8j", 0.1886, 0.2987, 0.5579], ["S", "8j", 0.1894, 0.3999, 0.0763], ["Cl", "2d", 0, 0.5, 0.5]], "relaxed_in": "r²SCAN+rVV10", "before_relaxation": {"source": "a measured one from the Crystallography Open Database", "space_group": "C2/m", "cell": {"a": 17.127, "b": 19.489, "c": 12.988, "beta": 128.66}, "sites": [["Cs", "4i", 0.2688, 0, 0.4154], ["Cs", "8j", 0.0711, 0.3774, 0.7289], ["Ho", "2a", 0, 0, 0], ["Ho", "4g", 0, 0.1986, 0], ["Ho", "4g", 0, 0.4003, 0], ["Ho", "4h", 0, 0.1002, 0.5], ["Ho", "4i", 0.2569, 0, 0.7428], ["Ho", "8j", 0.1279, 0.2005, 0.3765], ["Ho", "8j", 0.1368, 0.1019, 0.8931], ["Ho", "8j", 0.2454, 0.2087, 0.7509], ["S", "4i", 0.0745, 0, 0.6928], ["S", "4i", 0.1833, 0, 0.0594], ["S", "4i", 0.4414, 0, 0.8201], ["S", "8j", 0.0503, 0.1004, 0.1813], ["S", "8j", 0.0611, 0.1936, 0.6896], ["S", "8j", 0.07, 0.2971, 0.1859], ["S", "8j", 0.1821, 0.1042, 0.5632], ["S", "8j", 0.184, 0.802, 0.0639], ["S", "8j", 0.1891, 0.2983, 0.5582], ["S", "8j", 0.1895, 0.3996, 0.077], ["Cl", "2d", 0, 0.5, 0.5]]}}, "values": {"formation_energy_eV_per_atom": -2.374, "energy_above_hull_meV_per_atom": 0, "band_gap_eV": 2.2, "gap_is_direct": true, "least_direct_gap_eV": 2.2, "density_g_per_cm3": 5.36, "volume_Å3_per_atom": 26.89, "magnetic_order_without_4f_moments": "none", "dimensions_of_bonding": 3, "is_polar": false, "nearest_neighbours_Å": {"Ho–S": 2.6, "Cs–Cl": 3.37}, "neighbours": {"Cs1 and Cs2": "1 Cl at 3.37 to 3.38 Å and 8 S at 3.56 to 4.09 Å [more S from 4.90 Å]", "Ho1, Ho3, Ho4, Ho5, Ho6, Ho7 and Ho8": "6 S at 2.60 to 2.88 Å [HoS₆ octahedron, uneven bonds, angles 83 to 99°]", "Ho2": "6 S (2 at 2.70 and 4 at 2.71 Å) [HoS₆ octahedron, angles 87 to 93°]", "S1": "5 Ho (3 at 2.76 and 2 at 2.88 Å)", "S2, S3 and S9": "3 Ho at 2.65 to 2.72 Å and 3 Cs at 3.85 to 4.09 Å", "S4, S5, S6, S7 and S10": "4 Ho at 2.68 to 2.81 Å and 1 Cs at 3.56 to 3.65 Å", "S8": "3 Ho (1 at 2.60, 1 at 2.62 and 1 at 2.71 Å) and 1 Cs at 3.56 Å", "Cl": "6 Cs (2 at 3.37 and 4 at 3.38 Å)"}, "shortest_distances_of_other_pairs_Å": {"Ho–Ho": 3.82}, "lowest_mixture_of_other_formulas": [{"formula": "CsHo3S5", "space_group": "Pnma", "share_of_atoms": 0.726, "formation_energy_eV_per_atom": -2.34, "structure_is_by_analogy": true}, {"formula": "Ho2S3", "space_group": "Pnma", "share_of_atoms": 0.242, "formation_energy_eV_per_atom": -2.435, "structure_is_from": "the Materials Project"}, {"formula": "CsCl", "space_group": "Pm-3m", "share_of_atoms": 0.032, "formation_energy_eV_per_atom": -2.341, "structure_is_from": "the Materials Project"}], "energy_above_that_mixture_meV_per_atom": -11}, "measured": ["Measured at an unlisted temperature: a = 17.127 Å, b = 19.489 Å, c = 12.988 Å and β = 128.66° (Lin et al., Inorganic Chemistry, 2012; COD 4328909). The relaxed volume is 1.5% smaller. In the measured cell, the relaxed fractional coordinates put every atom within 0.02 Å of its measured place.", "Measured: volume 27.30 Å³/atom (293 K, diffraction)."], "notes_on_the_results": {"notes": ["Through its 6 S, each Ho shares edges with 6 to 9 Ho, and corners with 0 to 4 Ho (Ho–S–Ho 170 to 175°). That count leaves out Cs and Cl.", "The formation energy is relative to bcc Cs, hcp Ho (taken without spin, though weak 5d moments would lower that metal by about 20 meV per atom in r²SCAN with 4f frozen), orthorhombic S₈ and Cl₂ molecules.", "The relaxed crystal is itself among the listed phases, one from the Materials Project, and the Materials Project or the COD lists a sample in its space group.", "No moments survive from a start with parallel spins.", "The band gap is direct, at the zone-boundary point k = (0, 1, 0). The valence bands are as high at the zone-boundary point k = (0, 0, 0.5), to within 0.01 eV. The conduction bands are as low at the zone-boundary point k = (0.5, 0.5, −0.5), to within 0.01 eV. Here k is in the reciprocal axes of the conventional cell."], "on_the_method": {"known_error": "On compounds with a large volume per atom in our tests, it missed measured formation enthalpies by 0.06 eV per atom and volumes by 1.7% on average. Its competing phases and elements may have used any of our builds. Put on one zero, their energies agreed within 0.13 meV per atom in nine of ten, but about one magnetic run in fifty ended in another state."}}, "run_times": {"relaxation_and_ground_state": ["The learned potential PET-OMat, first guess at the structure, which DFT may not use (62 atoms): 7 s on 4 vCPUs (Intel Xeon).", "Our DFT code, r²SCAN+rVV10 single point, 2 runs (62 atoms): 30 s (8 k-points, spin-polarised) and 30 s (3×3×3 k-mesh) on 16 vCPUs (AMD EPYC).", "Our DFT code, r²SCAN+rVV10 relaxation (62 atoms, 8 k-points, 5 steps): 32 s on 16 vCPUs (AMD EPYC).", "Our DFT code, r²SCAN+rVV10 single point with band energies, 3 runs (62 atoms, 8 k-points): from 50 s (bands at 30 k-points) to 82 s (bands at 53 k-points) on 16 vCPUs (AMD EPYC), summing to 3.4 min.", "Together these used 79 vCPU-minutes."]}}